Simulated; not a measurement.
{"formula": "NbMnPd2", "space_group": "P4/mmm", "property": "plasma frequency and Fermi velocity", "method": {"name": "r²SCAN", "program": "The DFT code and BoltzTraP2 26.3.1", "known_error": "In our tests on 28 metals, its plasma frequencies missed the measured ones by 13% in the median and were mostly too high, most of all in the magnets Fe and FeSn, at 1.7 and 2.6 times the measured."}, "notes": ["BoltzTraP2 interpolated the bands from 294 irreducible k-points. The sums over the Fermi surface are at 300 K, without spin–orbit coupling. The plasma frequency is Drude's, unscreened. All electrons are taken to have one mean free path λ, which isn't calculated. Correlations that make electrons heavier are left out.", "These are the figures of the magnetic order that is given, and can change much with that order.", "The remaining notes are on the crystal's structure and ground state.", "r²SCAN can give a metal moments that are too large, or that the real one lacks, and can choose the wrong order."], "structure": {"cell": {"a": 3.917, "c": 3.963}, "sites": [["Nb", "1a", 0, 0, 0], ["Mn", "1c", 0.5, 0.5, 0], ["Pd", "2e", 0, 0.5, 0.5]], "relaxed_in": "r²SCAN", "starting_structure": "a calculated one from the Alexandria database"}, "values": {"plasma_frequency_eV": 4.16, "rms_fermi_velocity_1e5_m_per_s": 4.96, "resistivity_times_mean_free_path_1e-16_ohm_m2": 15.3, "lowest_plasma_frequency_eV": 3.84, "highest_plasma_frequency_eV": 4.75, "resistivity_times_mean_free_path_along_best_axis_1e-16_ohm_m2": 12.4, "resistivity_times_mean_free_path_along_worst_axis_1e-16_ohm_m2": 17.3, "spin_polarisation_of_current_percent": -54}, "ground_state": {"method": "r²SCAN", "program": "dft", "energy_above_hull_meV_per_atom": 139, "magnetic_order": "ferrimagnetic"}, "notes_on_the_results": {"notes": ["The plasma frequency is 3.84 eV in the ab plane and 4.75 along c, with a root mean square of 4.16.", "The resistivity times λ is 17.3 × 10⁻¹⁶ Ω m² in the ab plane and 12.4 along c, with a harmonic mean of 15.3.", "The mean plasma frequency is 2.01 eV for the majority spin and 3.65 eV for the minority spin, which add in squares. In these sums the two spins have 0.03 and 0.39 states per eV and atom, with root-mean-square velocities of 9.63 and 4.49 × 10⁵ m/s. With one relaxation time, the current's spin polarisation is 54%, in favour of the minority spin."]}, "run_times": {"this_property": ["r²SCAN single point with band energies, 3 runs (4 atoms, 3,528 k-points, spin-polarised): from 19 s (bands at 128 k-points) to 25 s (bands at 294 k-points) on 16 vCPUs (Intel Xeon), summing to 63 s.", "BoltzTraP2, band interpolation and Boltzmann transport, 2 runs (4 atoms, 10 bands): 31 s (294 irreducible k-points) and 33 s (128 irreducible k-points) on 4 vCPUs (AMD EPYC).", "Together these used 21 vCPU-minutes."]}}